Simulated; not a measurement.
{"conductor": "Mo (bcc)", "space_group": "Im-3m (229)", "shape": "a free-standing (110) film", "atoms_in_the_bare_cut's_repeat": "Mo4", "nominal_thickness_nm_at_r²SCAN's_lattice": 0.89, "series": ["The (110) films of Mo (bcc)"], "about": "The ballistic conductance counts the channels that are open along the current, with the atoms at rest. It's the most that this perfect periodic structure could pass, with ideal contacts, and isn't a resistivity: a real line conducts far less once it's longer than a mean free path, and roughness can scatter its surface's states most.", "method": "Plane-wave PAW DFT in VASP, in r²SCAN, PBEsol, RPBE and PBEsol+SOC, at 450 eV, with the datasets Mo_pv, about 15 Å of vacuum and no dipole correction. The structure is r²SCAN's, and in PBEsol and RPBE it's scaled evenly to that method's own bulk volume, without being relaxed again. PBEsol+SOC adds spin–orbit coupling to PBEsol's converged potential, without further self-consistency. The self-consistent run, which gives the work function, has a Gaussian smearing of 0.06 eV, and k-points that span 60 Å or more. In its fixed potential we took the bands and their slopes at 3915 k-points in r²SCAN, on a mesh that is 4 times as fine near the Fermi level. Our own script then continued each level linearly across its cell of that mesh, found the chemical potential at 300 K, and averaged the number of open channels over the electrons' energies. The bulk's values are calculated likewise, along the same direction. The nominal thickness is that of a layer that holds the conductor's atoms at the bulk's mean volume for an atom. The excess energy is at 0 K, over as much of the bulk crystal as its atoms make. 1 fΩ m² is 10⁻¹⁵ Ω m², and one quantum is 77.5 µS.", "structure_found_by": "It's a flat cut through the crystal. It keeps r²SCAN's bulk lattice along its plane, in the shortest repeat. PBEsol relaxed all its atoms, both as cut and from a shaken start with no symmetry. The shaken one ended no lower, to within 4 meV, so r²SCAN then relaxed the other. Longer repeats and other packings weren't searched, so it needn't be the lowest form, and a real film might reconstruct or break up. r²SCAN's relaxation has 0.1 eV of smearing, and k-points that span 40 Å or more. With those it also tried a start with parallel moments and one with mixed signs. No moment of 0.1 μB stayed that lowers the cell by 3 meV, so the final runs start with no spin.", "tests": "Our sums gave free electrons' exact conductance within 1% in one, two and three dimensions, but they can miscount at a node or a small gap, usually upwards, unless the mesh there is very fine. Several metals' bulk conductances are within about 1% of those that a second code, our DFT code, gave by another method, and CoSi's and CuAl2's within 3%. A finer mesh moved most tested bulks' by at most about 1%. In seven films, of Cu, Ru, Mo, NiAl, MoP, CoSi and NbAs, a cutoff of 600 eV, 5 Å more vacuum, denser k-points or a finer mesh for the bands moved r²SCAN's conductance by at most 1.1%, its excess energy by 0.4% and its work function by 0.03 eV (0.7%). ", "lab_check": "The conductance hasn't been checked against measurements. The work functions missed our check, on 24 clean faces of ten elements, in films of 1.5 nm or more, against Derry, Kern and Worth's recommended values (as arXiv:1902.07811 quotes them). On average r²SCAN's were 0.28 eV (5.9%) off, PBEsol's 0.20 eV (4.2%) and RPBE's 0.41 eV (8.7%), mostly too low, where our mark was 5%. Their changes between faces were 38 to 43% off, against a mark of 35%, though about 89% had the right sign.", "results": {"r²SCAN": {"ballistic_conductance_along": {"[1-1-1]": {"in_quanta_of_2e2_over_h_per_nm_of_width": 18.4, "per_area_of_the_cross_section_per_fOhm_m2": 1.6, "the_bulk's_per_fOhm_m2": 1.2, "over_the_bulk's": 1.33, "quanta_with_the_chemical_potential_shifted_by_eV": {"-0.2": 17.4, "-0.1": 18.0, "+0.1": 19.0, "+0.2": 20.5}, "conductivity_over_the_bulk's_if_all_states_had_one_lifetime": 1.07}, "[001]": {"in_quanta_of_2e2_over_h_per_nm_of_width": 19.6, "per_area_of_the_cross_section_per_fOhm_m2": 1.7, "the_bulk's_per_fOhm_m2": 1.23, "over_the_bulk's": 1.38, "quanta_with_the_chemical_potential_shifted_by_eV": {"-0.2": 18.2, "-0.1": 19.0, "+0.1": 20.2, "+0.2": 21.4}, "conductivity_over_the_bulk's_if_all_states_had_one_lifetime": 1.18}}, "density_of_states_at_the_chemical_potential_per_eV_and_atom_of_the_conductor": 0.845, "the_bulk's_density_of_states": 0.543, "work_function_eV": 4.65, "excess_energy_eV_per_atom": 0.671, "excess_energy_per_nominal_surface_J_m2": 3.05}, "PBEsol": {"lengths_scaled_by": 0.992, "ballistic_conductance_along": {"[1-1-1]": {"in_quanta_of_2e2_over_h_per_nm_of_width": 19.2, "per_area_of_the_cross_section_per_fOhm_m2": 1.68, "the_bulk's_per_fOhm_m2": 1.29, "over_the_bulk's": 1.3, "quanta_with_the_chemical_potential_shifted_by_eV": {"-0.2": 18.2, "-0.1": 18.7, "+0.1": 20.4, "+0.2": 21.6}, "conductivity_over_the_bulk's_if_all_states_had_one_lifetime": 1.05}, "[001]": {"in_quanta_of_2e2_over_h_per_nm_of_width": 20.2, "per_area_of_the_cross_section_per_fOhm_m2": 1.76, "the_bulk's_per_fOhm_m2": 1.31, "over_the_bulk's": 1.34, "quanta_with_the_chemical_potential_shifted_by_eV": {"-0.2": 18.7, "-0.1": 19.5, "+0.1": 21.1, "+0.2": 22.2}, "conductivity_over_the_bulk's_if_all_states_had_one_lifetime": 1.14}}, "density_of_states_at_the_chemical_potential_per_eV_and_atom_of_the_conductor": 0.894, "the_bulk's_density_of_states": 0.584, "work_function_eV": 4.75, "excess_energy_eV_per_atom": 0.68, "excess_energy_per_nominal_surface_J_m2": 3.15}, "RPBE": {"lengths_scaled_by": 1.0062, "ballistic_conductance_along": {"[1-1-1]": {"in_quanta_of_2e2_over_h_per_nm_of_width": 18.7, "per_area_of_the_cross_section_per_fOhm_m2": 1.61, "the_bulk's_per_fOhm_m2": 1.22, "over_the_bulk's": 1.32, "quanta_with_the_chemical_potential_shifted_by_eV": {"-0.2": 17.4, "-0.1": 18.2, "+0.1": 19.9, "+0.2": 21.0}, "conductivity_over_the_bulk's_if_all_states_had_one_lifetime": 1.06}, "[001]": {"in_quanta_of_2e2_over_h_per_nm_of_width": 19.7, "per_area_of_the_cross_section_per_fOhm_m2": 1.7, "the_bulk's_per_fOhm_m2": 1.25, "over_the_bulk's": 1.37, "quanta_with_the_chemical_potential_shifted_by_eV": {"-0.2": 17.9, "-0.1": 19.0, "+0.1": 20.7, "+0.2": 21.8}, "conductivity_over_the_bulk's_if_all_states_had_one_lifetime": 1.15}}, "density_of_states_at_the_chemical_potential_per_eV_and_atom_of_the_conductor": 0.944, "the_bulk's_density_of_states": 0.602, "work_function_eV": 4.46, "excess_energy_eV_per_atom": 0.591, "excess_energy_per_nominal_surface_J_m2": 2.66}, "PBEsol+SOC": {"lengths_scaled_by": 0.992, "ballistic_conductance_along": {"[1-1-1]": {"in_quanta_of_2e2_over_h_per_nm_of_width": 18.8, "per_area_of_the_cross_section_per_fOhm_m2": 1.65, "the_bulk's_per_fOhm_m2": 1.28, "over_the_bulk's": 1.29, "quanta_with_the_chemical_potential_shifted_by_eV": {"-0.2": 18.0, "-0.1": 18.3, "+0.1": 20.1, "+0.2": 21.0}, "conductivity_over_the_bulk's_if_all_states_had_one_lifetime": 1.03}, "[001]": {"in_quanta_of_2e2_over_h_per_nm_of_width": 19.4, "per_area_of_the_cross_section_per_fOhm_m2": 1.7, "the_bulk's_per_fOhm_m2": 1.3, "over_the_bulk's": 1.31, "quanta_with_the_chemical_potential_shifted_by_eV": {"-0.2": 18.4, "-0.1": 18.7, "+0.1": 20.5, "+0.2": 21.5}, "conductivity_over_the_bulk's_if_all_states_had_one_lifetime": 1.09}}, "density_of_states_at_the_chemical_potential_per_eV_and_atom_of_the_conductor": 0.896, "the_bulk's_density_of_states": 0.583}}, "agreement_on_the_conductance_per_area": {"[1-1-1]": {"range_across_methods_as_percent_of_their_mean": 5, "it_is": "above the bulk's in every method"}, "[001]": {"range_across_methods_as_percent_of_their_mean": 4, "it_is": "above the bulk's in every method"}}, "inside_the_film": {"about": "In r²SCAN. The shares of the conductance along [1-1-1] weigh each state by its projections on the atoms' spheres, which favour d orbitals.", "layers": 4, "spacings_of_the_top_layers_in_the_bulk_and_here_A": [[2.23, 2.14], [2.23, 2.249], [2.23, 2.14]], "percent_of_the_conductance_by_layer_from_the_top": [["Mo", 32.3], ["Mo", 17.7], ["Mo", 17.7], ["Mo", 32.3]]}, "structure_in_r²SCAN": {"repeat_A": [[2.7315, 0.0, 0.0], [-0.9105, 2.5753, 0.0]], "currents'_directions": {"[1-1-1]": [1.0, 0.0, 0.0], "[001]": [0.577, 0.816, 0.0]}, "atoms_A": [["Mo", 0.91, 1.288, 7.585], ["Mo", 0.0, 0.0, 9.726], ["Mo", 0.91, 1.288, 11.974], ["Mo", 0.0, 0.0, 14.115]]}, "run_times": ["r²SCAN relaxation of a bulk crystal, in VASP, 2 runs (1 atoms): 13 to 24 s each on 16 vCPUs (AMD EPYC).", "r²SCAN bands of a bulk crystal, in VASP (1 atoms): 185 s on 16 vCPUs (AMD EPYC).", "PBEsol relaxation of a bulk crystal, in VASP, 2 runs (1 atoms): 6 to 12 s each on 16 vCPUs (AMD EPYC).", "PBEsol bands of a bulk crystal, in VASP (1 atoms): 104 s on 16 vCPUs (AMD EPYC).", "RPBE relaxation of a bulk crystal, in VASP, 2 runs (1 atoms): 9 to 10 s each on 16 vCPUs (AMD EPYC).", "RPBE bands of a bulk crystal, in VASP (1 atoms): 79 s on 16 vCPUs (AMD EPYC).", "PBEsol bands with spin–orbit coupling of a bulk crystal, in VASP (1 atoms): 336 s on 16 vCPUs (AMD EPYC).", "PBEsol relaxation of a film, in VASP, 2 runs (4 atoms): 74 to 99 s each on 16 vCPUs (AMD EPYC).", "r²SCAN relaxation of a film, in VASP (4 atoms): 190 s on 16 vCPUs (AMD EPYC).", "r²SCAN single point of a film, in VASP, 2 runs (4 atoms): 234 to 304 s each on 16 vCPUs (AMD EPYC).", "r²SCAN bands of a film, in VASP (4 atoms): 3,366 s on 16 vCPUs (AMD EPYC).", "r²SCAN single point of a bulk crystal, in VASP (1 atoms): 61 s on 16 vCPUs (AMD EPYC).", "PBEsol bands of a film, in VASP (4 atoms): 710 s on 16 vCPUs (Intel Xeon).", "PBEsol single point of a bulk crystal, in VASP (1 atoms): 27 s on 16 vCPUs (AMD EPYC).", "RPBE bands of a film, in VASP (4 atoms): 891 s on 16 vCPUs (Intel Xeon).", "RPBE single point of a bulk crystal, in VASP (1 atoms): 32 s on 16 vCPUs (AMD EPYC).", "PBEsol bands with spin–orbit coupling of a film, in VASP (4 atoms): 6,660 s on 16 vCPUs (Intel Xeon)."]}